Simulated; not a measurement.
{"fragment": "CHNH2", "formula": "CH3N", "face": "CoSi₂(110)", "about": "Part of a network of reactions for the thermal atomic layer deposition of CoSi2 on itself. The slab was cut from the crystal at rev-vdW-DF2's lattice (a = 5.349 Å), and is 7.6 Å thick, with its lowest 60% of atoms held and Co and Si outermost. In rev-vdW-DF2 its surface energy is 16% above that of the lowest face that was tried, (111), at chemical potentials midway between those of the film's equilibria with its two neighbouring solids. In rev-vdW-DF2's tests of this slab with Cl, CO and an adatom, a finer k-mesh than the energies' moved an energy of adsorption by up to 0.03 eV (1.8%), a wider cell (where the site was the same) by 0.02 eV (1.3%), and more held layers by 0.03 eV (1.8%), where the percentages are of those energies' mean size.", "method": "Plane-wave PAW DFT. rev-vdW-DF2 made the structures and vibrations, from starts that learned potentials proposed, and r²SCAN+rVV10, optB88-vdW and RPBE are single points on those structures. optB88-vdW is close kin to rev-vdW-DF2, so their agreement shows little, and RPBE has no dispersion, so it binds large fragments too weakly. A star marks what is adsorbed. Each fragment is alone in its cell on a clean face, where a film that grows is crowded and rough. Energies are electronic, with no zero-point energy unless they say so. The slab is Co30Si60, with its lowest 54 atoms held, in a cell of 1.21 nm² by 25 Å, with a dipole correction. Its k-mesh is 2×2 shifted for structures and 3×3 shifted for energies, which are extrapolated from a Gaussian smearing of 0.2 eV. Each energy had a search for lower electronic states. rev-vdW-DF2's also tested for a magnet, and the other methods have spin only where it found one. Free molecules and solids were relaxed in rev-vdW-DF2 too, in cells and meshes of their own, and each method has one cutoff for them and the slab. Atoms count as bonded within 1.22 times the sum of their covalent radii plus 0.1 Å, and hollows of different stacking aren't told apart. Wavenumbers are with the slab held still, so by the reduced mass the stretch of a bond to one of its atoms is too low, by up to about half where that atom is much the lighter.", "search": "The learned potential PET-MAD relaxed 40 starts, which were made by docking it at random sites. It then tried 16 changes to the lowest. Another learned potential relaxed 96 more starts. DFT relaxed 5 of the proposed structures.", "known_errors": ["Against 9 binding energies of H, O and small molecules on Ru, Rh and Ir, derived from measurements, the mean absolute error was 0.33 eV (29% of the mean size) in rev-vdW-DF2, 0.49 (43%) in r²SCAN+rVV10, 0.33 (29%) in optB88-vdW and 0.29 (25%) in RPBE. In rev-vdW-DF2, all of them were too strong. RPBE's error is mostly that of NH₃ and two alkanes, which it binds too weakly or not at all. In rev-vdW-DF2, 7 differences between them of over 0.2 eV (0.61 on average) were 25% off, and 100% had the right sign. So rev-vdW-DF2 missed our pass mark (0.2 eV and 25%, with differences under 50% off and 85% right in sign). Trends between faces are barely tested. No measured case had a halogen, a precursor or a large ligand, or was on Mo or a compound.", "A random 75 early fragments were searched again, about three times as hard and from another seed. In rev-vdW-DF2 that found a state over 0.1 eV lower (3% of a mean formation energy) in 6 of them, by at most 0.8 eV. The larger ones among them had had about 50 to 65 starts on PET-MAD, where later ones have 112."], "formation_energy_eV": {"reaction": "CH4(g) + NH3(g) → CHNH2* + 2 H2(g)", "rev-vdW-DF2": 0.77, "r²SCAN+rVV10": 0.78, "optB88-vdW": 0.78, "RPBE": 1.54, "range": "0.77 eV, 80% of their mean size (0.01 eV without RPBE)", "signs": "agree"}, "in_rev-vdW-DF2": {"bonded": "C to 1 Co and 1 Si; N to 1 Co", "bonds_to_the_slab_Å": {"C1–Si(s)": [1.86], "C1–Co(s)": [2.0], "N3–Co(s)": [2.05]}, "own_bonds_Å": {"C1–H2": 1.09, "C1–N3": 1.41, "N3–H4": 1.02, "N3–H5": 1.02}, "bader_charge_e": -0.65, "bader_charges_e": {"C1": -0.45, "H2": 0.06, "N3": -1.06, "H4": 0.4, "H5": 0.4}, "work_function_eV": {"clean": 5.09, "with_it": 4.34}, "d_band_centre_of_the_bonded_atoms_when_clean_eV": -1.17, "largest_move_of_a_slab_atom_Å": 0.23, "wavenumbers_cm-1": "149 224 322 420 564 631 757 803 1027 1142 1278 1565 3025 3330 3447", "poses_and_their_eV_above_it_on_the_structures_mesh": [["C to 1 Co and 1 Si; N to 1 Co", 0.0], ["C to 2 Si; N to 1 Co", 0.3], ["C to 2 Si", 0.35], ["C to 1 Co and 1 Si; N to 1 Si", 0.35]], "structure_Å": "C1 0.00 0.00 1.37; H2 -1.04 0.21 1.64; N3 0.98 0.65 2.14; H4 0.66 1.29 2.87; H5 1.82 0.12 2.41; Co(s) 1.02 1.22 0.17; Si(s) 0.50 -1.21 0.04"}, "run_times": ["a search for a fragment's poses with the learned potential PET-MAD (95 atoms): 214 s on 16 vCPUs (Intel Xeon).", "relaxations with a learned potential, and not DFT (95 atoms): 13 s on one shared H100.", "rev-vdW-DF2 relaxation of a slab, 6 runs (90 to 95 atoms): 25 to 196 s each on 16 vCPUs (AMD EPYC, Intel Xeon).", "rev-vdW-DF2 single point on a slab, with a search for lower electronic states, 3 runs (90 to 95 atoms): 59 to 470 s each on 16 vCPUs (AMD EPYC, Intel Xeon).", "r²SCAN+rVV10 single point on a slab, with a search for lower electronic states, 2 runs (90 to 95 atoms): 132 to 144 s each on 16 vCPUs (AMD EPYC).", "optB88-vdW single point on a slab, with a search for lower electronic states, 2 runs (90 to 95 atoms): 51 to 154 s each on 16 vCPUs (AMD EPYC, Intel Xeon).", "RPBE single point on a slab, with a search for lower electronic states, 2 runs (90 to 95 atoms): 34 to 38 s each on 16 vCPUs (AMD EPYC).", "rev-vdW-DF2 force constants of an adsorbate by finite differences in the DFT code (95 atoms): 1,181 s on 16 vCPUs (Intel Xeon)."]}